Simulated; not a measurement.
{"formula": "W3O8", "space_group": "Pbam", "property": "band gap", "method": {"name": "HSE06, without phonons or spin–orbit coupling", "program": "dft", "known_error": "In our tests HSE06 left no gap in two magnets that are measured to have one of about 1 eV or more."}, "notes": ["The calculation keeps the crystal's symmetry, so it could miss a gap that needs orbitals or charges to order, or atoms to pair.", "Spin–orbit coupling, which is left out, can open a gap in a partly filled 4d or 5d shell.", "An atomic sphere holds only a third to three quarters of a 4d or 5d ion's spin.", "The remaining notes are on the crystal's structure and ground state.", "A real form can lie above another if it is made at high pressure or temperature. DFT can also misrank two forms, as r²SCAN puts rutile above anatase, and hcp Co above bcc.", "The magnetic orders were compared without spin–orbit coupling, which is strong on W, and can change which is lowest.", "r²SCAN+U can choose the wrong magnetic order, or give one to a crystal that really has none.", "A U can give moments to a compound with one d electron that really has none, as it does the metal SrVO₃, and VO₂, whose ions really pair."], "caution": "The crystal's structure or ground state is in some doubt; see the notes after the results.", "values": {"band_gap_eV": 0.0, "sizes_of_the_largest_moments_within_atomic_spheres_μB": {"W": 0.46}}, "structure": {"cell": {"a": 10.375, "b": 14.235, "c": 3.787}, "sites": [["W", "4g", 0.0299, 0.112, 0], ["W", "4g", 0.1264, 0.6688, 0], ["W", "4g", 0.212, 0.4149, 0], ["O", "4g", 0.0659, 0.3453, 0], ["O", "4g", 0.1134, 0.9883, 0], ["O", "4g", 0.1377, 0.5292, 0], ["O", "4g", 0.1322, 0.8151, 0], ["O", "4g", 0.183, 0.1716, 0], ["O", "4h", 0.0236, 0.1134, 0.5], ["O", "4h", 0.1248, 0.6707, 0.5], ["O", "4h", 0.227, 0.4089, 0.5]], "relaxed_in": "r²SCAN+U (U = 3 eV on W)", "starting_structure": "a calculated one from the Materials Project"}, "ground_state": {"method": "r²SCAN+U", "program": "dft", "energy_above_hull_meV_per_atom": 25, "band_gap_eV": 0.0, "band_gap_with_spin_orbit_eV": 0.0, "magnetic_order": "antiferromagnetic"}, "notes_on_the_results": {"notes": ["The remaining notes are on the crystal's structure and ground state.", "Another structure of this formula, one from the Materials Project in space group Cmmm, lies 11 meV per atom below the crystal.", "The crystal comes out as a metal with its U, which suits insulators: a U favours moments, and an order of charges or orbitals that would open a gap can be missed.", "A U works against bonds between atoms of Mo or W, and favours moments in their place: in our tests with r²SCAN, it removed the pairs of MoO₂'s measured structure, and took the real La₂Mo₂O₇ from 9 to 67 meV per atom above the hull. Here such atoms have moments and lie near enough to bond, so those moments, the structure and any gap may be false, and the crystal may seem more stable than it is."]}, "run_times": {"this_property": ["HSE06 single point with band energies, 2 runs (44 atoms, 32 k-points, bands at 5 k-points, spin-polarised): 26 to 49 min each on 32 vCPUs (AMD EPYC).", "PBEsol+U single point, 5 runs (44 atoms, 6 k-points, spin-polarised): 28 to 51 s each on 4 vCPUs (AMD EPYC), summing to 3.2 min.", "PBEsol+U search for the lowest filling of the orbitals (44 atoms, 6 k-points, spin-polarised, light settings): 16 min on 4 vCPUs (AMD EPYC).", "Together these used 42 vCPU-hours."]}}